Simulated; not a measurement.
{"formula": "Lu2NS", "space_group": "P6_3/mmc", "property": "plasma frequency and Fermi velocity", "method": {"name": "r²SCAN", "program": "The DFT code and BoltzTraP2 26.3.1", "known_error": "In our tests on 28 metals, its plasma frequencies missed the measured ones by 13% in the median and were mostly too high, most of all in the magnets Fe and FeSn, at 1.7 and 2.6 times the measured."}, "notes": ["BoltzTraP2 interpolated the bands from 160 irreducible k-points. The sums over the Fermi surface are at 300 K, without spin–orbit coupling. The plasma frequency is Drude's, unscreened. All electrons are taken to have one mean free path λ, which isn't calculated. Correlations that make electrons heavier are left out."], "structure": {"cell": {"a": 3.496, "c": 12.272}, "sites": [["Lu", "4f", "1/3", "2/3", 0.6024], ["N", "2a", 0, 0, 0], ["S", "2c", "1/3", "2/3", 0.25]], "relaxed_in": "r²SCAN", "starting_structure": "a calculated one from the Open Quantum Materials Database"}, "values": {"plasma_frequency_eV": 4.19, "rms_fermi_velocity_1e5_m_per_s": 5.64, "resistivity_times_mean_free_path_1e-16_ohm_m2": 16.5, "lowest_plasma_frequency_eV": 2.13, "highest_plasma_frequency_eV": 4.91, "resistivity_times_mean_free_path_along_best_axis_1e-16_ohm_m2": 12.1, "resistivity_times_mean_free_path_along_worst_axis_1e-16_ohm_m2": 59.1}, "ground_state": {"method": "r²SCAN", "program": "dft", "energy_above_hull_meV_per_atom": 16, "magnetic_order": "none"}, "notes_on_the_results": {"notes": ["The plasma frequency is 4.91 eV in the ab plane and 2.13 along c, with a root mean square of 4.19. On their own k-mesh, these sums have 0.34 states per eV and atom at the Fermi level.", "The resistivity times λ is 12.1 × 10⁻¹⁶ Ω m² in the ab plane and 59.1 along c, with a harmonic mean of 16.5."]}, "run_times": {"this_property": ["r²SCAN single point with band energies, 2 runs (8 atoms, 484 k-points): 8 s (bands at 63 k-points) and 12 s (bands at 160 k-points) on 4 vCPUs (AMD EPYC).", "r²SCAN single point with band energies (8 atoms, 484 k-points, bands at 320 k-points): 8 s on 16 vCPUs (AMD EPYC).", "BoltzTraP2, band interpolation and Boltzmann transport, 2 runs (8 atoms, 2 bands): 4 s (63 irreducible k-points) and 4 s (160 irreducible k-points) on 4 vCPUs (Intel Xeon).", "Together these used 4.0 vCPU-minutes."]}}